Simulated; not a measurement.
{"formula": "NaCaYH6", "space_group": "P-6", "property": "electric field gradients and quadrupole couplings", "method": {"name": "r²SCAN", "program": "dft", "known_error": "In our tests on 74 crystals, 83 quadrupole couplings of various elements lay typically 10% from the measured ones, and within 25% four times in five, though small ones can be far off."}, "notes": ["The gradients are for atoms at rest. Vzz is the tensor's principal value of largest size. A coupling is the size of eQVzz/h, for the isotope's tabulated quadrupole moment Q (Stone, IAEA, INDC(NDS)-0833, 2021). A site's number counts its element's sites in the structure's order.", "Our tests had no ²H.", "The remaining notes are on the crystal's structure and ground state.", "The gap in r²SCAN is typically 20 to 30% too narrow, by our tests."], "structure": {"cell": {"a": 5.812, "c": 3.482}, "sites": [["Na", "1a", 0, 0, 0], ["Ca", "1c", "1/3", "2/3", 0], ["Y", "1f", "2/3", "1/3", 0.5], ["H", "3j", 0.4246, 0.0983, 0], ["H", "3k", 0.0685, 0.6979, 0.5]], "relaxed_in": "r²SCAN", "starting_structure": "a calculated one, made by putting other elements into a structure from the Materials Project or the Crystallography Open Database and relaxing it with the learned potential PET-OMat"}, "values": {"sites": {"Na": {"Vzz_1e21_V_per_m2": 0.97, "asymmetry": 0.0, "Vzz_axis": "along c", "isotope": "23Na", "quadrupole_coupling_size_MHz": 2.44, "highest_NQR_line_MHz": 1.22}, "Ca": {"Vzz_1e21_V_per_m2": 0.077, "asymmetry": 0.0, "isotope": "43Ca", "quadrupole_coupling_size_MHz": 0.076, "highest_NQR_line_MHz": 0.016}, "Y": {"Vzz_1e21_V_per_m2": -6.26, "asymmetry": 0.0}, "H1": {"Vzz_1e21_V_per_m2": -0.23, "asymmetry": 0.1, "isotope": "2H", "quadrupole_coupling_size_MHz": 0.016, "highest_NQR_line_MHz": 0.012}, "H2": {"Vzz_1e21_V_per_m2": 0.184, "asymmetry": 0.49, "isotope": "2H", "quadrupole_coupling_size_MHz": 0.013, "highest_NQR_line_MHz": 0.011}}}, "ground_state": {"method": "r²SCAN", "program": "dft", "energy_above_hull_meV_per_atom": 0, "magnetic_order": "none"}, "notes_on_the_results": {"notes": ["The remaining notes are on the crystal's structure and ground state.", "The crystal's relaxation began in space group P3 with 9 atoms in the primitive cell, and ended within 0.03 Å of the higher symmetry of space group P-6."]}, "run_times": {"this_property": ["r²SCAN single point with electric field gradients (9 atoms, 384 k-points): 11 s on 4 vCPUs (Intel Xeon)."]}}